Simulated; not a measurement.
{"material": "Ba on InAlP₂(110)", "family": "semiconductors under one contact", "design": {"semiconductor": "InAlP2", "face": "(110)", "contact": "Ba"}, "name": "Ba on InAlP₂(110)", "semiconductor": "InAlP2", "semiconductor_face": "(110)", "contact": "Ba", "contact_structure": "bcc", "contact_space_group": "Im-3m", "spin": "none, so any magnetic order is left out", "terminating_element": null, "segregated_element": null, "method": "Periodic cells of alternating semiconductor and contact, each with two interfaces and its own orientation of the contact, which takes the strain. The learned potential PET-MAD chose each cell's endings and arrangement. Our DFT code then relaxed all but the semiconductor's middle in r²SCAN (PAW, 480 eV). A barrier joins r²SCAN's Fermi level to the bulk's HSE06 band edges through the electrostatic potential in that middle, with spin–orbit coupling in the valence edge. It and the interface energy are means of the cell's two interfaces. The interface energy is against the bulk semiconductor and the strained contact, whose strain energy is the learned potential's, at the chemical potentials given, which are in the middle of any range that is left free, and against the pure element for any added atoms. That with no reservoir has each cell at the potentials that favour it least, of those that the two crystals allow with the difference between the two mixed elements held as given. A relaxation has settled once its forces are under 0.12 eV/Å and the next step promises under 0.03 eV, or once they are under 0.35 eV/Å and two steps have gained under 0.03 eV.", "check_against_measurements": {"summary": "The calculated electron barriers were compared with 84 published values, for cleanly laid metals and a few silicides on 16 semiconductors, and their difference between two semiconductors under one contact was 0.42 eV off (root mean square), or 0.38 eV without two partly finished cases. Diamond, SiC, GaN and ZnO were then set aside, as their barriers had been 0.6 to 1.2 eV off in separate checks of changing the contact, and on the other eleven it was 0.30 eV off, against 0.58 eV for predicting none, with barriers that were 0.16 eV too low on average, and nearly 0.4 eV on ZnS, ZnTe and CdTe. The difference between two contacts on one III–V crystal was worse than predicting none, and so was that between two nitrides or other such compounds on Si or Ge. On Ge, counting a later comparison, six of the seven contacts that were calculated under 0.35 eV measure 0.49 to 0.60. The ordered alloys, InAs, GaSb, AlSb, AlP, BP, BAs, BeTe, CdSe, the polar faces of CdS, compound contacts on any of these but Si and Ge, hole barriers, interface energies and the effect of changing the face are unchecked.", "properties": {"electron barrier": {"bar": "missed, with an error in a change of 0.42 eV, against a bar of 0.40 and 1.50 for predicting no change, once two partly finished cases are counted", "least_change_taken_as_resolved": "0.45 eV"}}, "failed": {"a barrier's change between two contacts on one III–V crystal": "an error in a change of 0.22 eV, against a bar of 0.40 and 0.17 for predicting no change", "a barrier's change between two nitrides or other such compounds on Si or Ge": "an error in a change of 0.36 eV, against a bar of 0.40 and 0.26 for predicting no change"}}, "notes": ["every interface is clean and at 0 K; the search lets the outer 3 to 4 Å of each crystal mix, which for a reactive metal can take up most or all of the contact, as that may be only 11 Å thick", "the search is short and can miss the lowest arrangement, and the barriers have no image lowering or band bending", "the k-mesh is shifted to leave out the zone's centre, so states at a band's very edge aren't sampled; a negative barrier means that the Fermi level lies in the band, and its size is rough", "VASP supplied the band edges' small steps from the k-mesh to the true extrema, and the spin–orbit shift", "the two mixed elements' chemical potentials differ as the energies of formation of InP and AlP do, or as nearly as the contact allows", "InAlP₂ is an ordered crystal, which stands for the alloy with equal parts"], "caution": "Some of these results are doubtful; see the notes after them.", "electron_barrier_eV": 0.77, "hole_barrier_eV": 1.47, "hse06_band_gap_eV": 2.23, "interface_energy_J_per_m2": -1.8, "interface_energy_with_no_reservoir_J_per_m2": -1.54, "values_are": "means over the cells", "cells_without_a_result": 0, "barrier_standard_error_eV": 0.55, "barrier_standard_error_is": "from the difference between a cell's two interfaces", "chemical_potentials_against_the_elements_eV": {"In": -0.36, "Al": -1.1, "P": -0.36, "Ba": 0.0}, "cells": [{"contact_face": "(110)", "contact_strains_percent": [-2.7, -3.0], "area_angstrom2": 68.5, "formula": "Al20Ba20In19P45", "electron_barrier_eV": 0.77, "hole_barrier_eV": 1.47, "interface_energy_J_per_m2": -1.8, "rough_electron_barriers_at_the_semiconductors_upper_and_lower_faces_from_the_field_in_its_middle_eV": [0.22, 1.31], "k_mesh": [4, 4, 1], "largest_force_eV_per_angstrom": 0.108, "relaxation_settled": true, "thickest_mixed_layer_angstrom": 3.9, "contact_atoms": 20, "contact_atoms_over_3.6_angstrom_from_the_semiconductors": 3, "structure_from_the_learned_potential": {"lattice_angstrom": [[4.012, 5.692, 0.0], [-8.024, 5.692, 0.0], [-3.603, 1.631, 43.947]], "species": ["P", "P", "P", "P", "Ba", "Ba", "Ba", "Ba", "P", "In", "P", "P", "Al", "Al", "Al", "In", "In", "In", "P", "P", "P", "Al", "P", "Al", "P", "Al", "P", "In", "In", "In", "P", "P", "P", "Al", "P", "Al", "P", "Al", "P", "In", "In", "In", "P", "P", "P", "Al", "P", "Al", "P", "Al", "P", "In", "In", "In", "P", "P", "P", "Al", "P", "Al", "P", "Al", "P", "P", "P", "P", "In", "In", "In", "Al", "Al", "P", "Al", "P", "P", "P", "P", "In", "P", "In", "Al", "In", "Al", "P", "P", "Ba", "Ba", "Ba", "P", "Ba", "P", "P", "Ba", "Ba", "Ba", "Ba", "Ba", "Ba", "Ba", "Ba", "Ba", "Ba", "Ba", "Ba"], "cartesian_positions_angstrom": [[-5.852, 8.944, -15.31], [-5.869, 4.564, -15.11], [-1.752, 6.034, -14.998], [-1.898, 1.741, -14.875], [-4.372, 6.737, -13.47], [-0.388, 3.77, -13.226], [-4.496, 10.834, -13.166], [-0.464, 8.178, -12.966], [-6.001, 5.26, -11.181], [-6.075, 8.017, -10.857], [2.032, 6.995, -10.388], [-2.071, 6.88, -10.351], [-4.246, 5.948, -9.724], [-7.786, 6.022, -9.696], [0.012, 5.96, -9.637], [-2.038, 8.469, -8.162], [-1.989, 2.784, -8.155], [-5.972, 8.414, -8.081], [-4.029, 4.349, -7.991], [-4.001, 10.094, -7.981], [0.036, 4.337, -7.962], [-4.012, 5.692, -6.018], [-2.006, 6.986, -6.018], [-8.024, 5.692, -6.018], [-6.018, 6.986, -6.018], [0.0, 5.692, -6.018], [2.006, 6.986, -6.018], [-2.006, 8.538, -4.012], [2.006, 2.846, -4.012], [-2.006, 2.846, -4.012], [-4.012, 4.398, -4.012], [-4.012, 10.09, -4.012], [0.0, 4.398, -4.012], [-4.012, 5.692, -2.006], [-2.006, 6.986, -2.006], [-8.024, 5.692, -2.006], [-6.018, 6.986, -2.006], [0.0, 5.692, -2.006], [2.006, 6.986, -2.006], [-2.006, 8.538, 0.0], [2.006, 2.846, 0.0], [-2.006, 2.846, 0.0], [-4.012, 4.398, 0.0], [-4.012, 10.09, 0.0], [0.0, 4.398, 0.0], [-4.012, 5.692, 2.006], [-2.006, 6.986, 2.006], [-8.024, 5.692, 2.006], [-6.018, 6.986, 2.006], [0.0, 5.692, 2.006], [2.006, 6.986, 2.006], [-2.006, 8.538, 4.012], [2.006, 2.846, 4.012], [-2.006, 2.846, 4.012], [-4.012, 4.398, 4.012], [-4.012, 10.09, 4.012], [0.0, 4.398, 4.012], [-4.012, 5.692, 6.018], [-2.006, 6.986, 6.018], [-8.024, 5.692, 6.018], [-6.018, 6.986, 6.018], [0.0, 5.692, 6.018], [2.006, 6.986, 6.018], [-0.012, 4.359, 7.954], [-4.003, 4.404, 8.022], [-4.02, 10.082, 8.063], [-2.012, 8.571, 7.996], [-2.014, 2.834, 8.015], [-6.02, 8.509, 8.059], [-0.002, 5.655, 9.897], [-4.059, 5.705, 9.998], [1.999, 6.901, 9.963], [-4.002, 11.357, 10.079], [-6.031, 7.033, 10.143], [-2.018, 7.035, 10.173], [-0.081, 4.365, 11.844], [-3.884, 4.39, 11.973], [-1.984, 2.61, 12.008], [-4.146, 10.244, 12.222], [-2.095, 8.795, 12.216], [-1.946, 5.758, 12.311], [-6.135, 8.282, 12.443], [-7.586, 6.214, 13.968], [-1.882, 7.136, 14.174], [-1.503, 1.861, 14.377], [0.386, 5.16, 14.887], [-3.767, 4.022, 15.233], [-4.372, 8.21, 15.738], [-6.611, 5.335, 15.908], [-0.37, 1.897, 17.17], [-1.536, 4.746, 17.61], [-5.256, 8.174, 18.88], [-2.738, 3.117, 20.008], [-2.578, 6.888, 19.535], [-6.665, 5.253, 19.1], [0.978, 4.818, 19.557], [-5.051, 4.086, 23.282], [-5.099, 8.261, 22.212], [-0.92, 1.151, 23.303], [-1.007, 5.527, 23.494], [-6.872, 5.544, 27.344], [1.189, 4.088, 27.112], [-3.02, 2.659, 27.257], [-2.931, 7.117, 27.157]]}, "structure_relaxed_in_r2scan": {"lattice_angstrom": [[4.012, 5.692, 0.0], [-8.024, 5.692, 0.0], [-3.583, 1.601, 43.979]], "species": ["P", "P", "P", "P", "Ba", "Ba", "Ba", "Ba", "P", "In", "P", "P", "Al", "Al", "Al", "In", "In", "In", "P", "P", "P", "Al", "P", "Al", "P", "Al", "P", "In", "In", "In", "P", "P", "P", "Al", "P", "Al", "P", "Al", "P", "In", "In", "In", "P", "P", "P", "Al", "P", "Al", "P", "Al", "P", "In", "In", "In", "P", "P", "P", "Al", "P", "Al", "P", "Al", "P", "P", "P", "P", "In", "In", "In", "Al", "Al", "P", "Al", "P", "P", "P", "P", "In", "P", "In", "Al", "In", "Al", "P", "P", "Ba", "Ba", "Ba", "P", "Ba", "P", "P", "Ba", "Ba", "Ba", "Ba", "Ba", "Ba", "Ba", "Ba", "Ba", "Ba", "Ba", "Ba"], "cartesian_positions_angstrom": [[-5.852, 8.966, -15.348], [-5.861, 4.573, -15.128], [-1.762, 6.045, -14.962], [-1.908, 1.752, -14.83], [-4.4, 6.742, -13.468], [-0.376, 3.81, -13.217], [-4.486, 10.814, -13.157], [-0.483, 8.212, -12.934], [-6.013, 5.248, -11.137], [-6.133, 7.995, -10.856], [1.996, 6.969, -10.352], [-2.07, 6.862, -10.339], [-4.245, 5.984, -9.706], [-7.835, 6.038, -9.673], [-0.012, 5.932, -9.616], [-2.038, 8.487, -8.178], [-2.0, 2.801, -8.156], [-5.932, 8.356, -8.126], [-4.032, 4.358, -7.986], [-4.008, 10.096, -7.972], [0.053, 4.315, -7.949], [-4.012, 5.692, -6.018], [-2.006, 6.986, -6.018], [-8.024, 5.692, -6.018], [-6.018, 6.986, -6.018], [0.0, 5.692, -6.018], [2.006, 6.986, -6.018], [-2.006, 8.538, -4.012], [2.006, 2.846, -4.012], [-2.006, 2.846, -4.012], [-4.012, 4.398, -4.012], [-4.012, 10.09, -4.012], [0.0, 4.398, -4.012], [-4.012, 5.692, -2.006], [-2.006, 6.986, -2.006], [-8.024, 5.692, -2.006], [-6.018, 6.986, -2.006], [0.0, 5.692, -2.006], [2.006, 6.986, -2.006], [-2.006, 8.538, 0.0], [2.006, 2.846, 0.0], [-2.006, 2.846, 0.0], [-4.012, 4.398, 0.0], [-4.012, 10.09, 0.0], [0.0, 4.398, 0.0], [-4.012, 5.692, 2.006], [-2.006, 6.986, 2.006], [-8.024, 5.692, 2.006], [-6.018, 6.986, 2.006], [0.0, 5.692, 2.006], [2.006, 6.986, 2.006], [-2.006, 8.538, 4.012], [2.006, 2.846, 4.012], [-2.006, 2.846, 4.012], [-4.012, 4.398, 4.012], [-4.012, 10.09, 4.012], [0.0, 4.398, 4.012], [-4.012, 5.692, 6.018], [-2.006, 6.986, 6.018], [-8.024, 5.692, 6.018], [-6.018, 6.986, 6.018], [0.0, 5.692, 6.018], [2.006, 6.986, 6.018], [-0.005, 4.355, 7.951], [-4.008, 4.394, 8.011], [-4.02, 10.079, 8.045], [-2.017, 8.556, 8.016], [-2.01, 2.83, 8.023], [-6.016, 8.498, 8.068], [-0.006, 5.637, 9.911], [-4.046, 5.683, 9.996], [2.002, 6.89, 9.96], [-3.996, 11.34, 10.072], [-6.028, 7.006, 10.134], [-2.012, 7.023, 10.17], [-0.083, 4.371, 11.862], [-3.881, 4.392, 11.98], [-1.986, 2.612, 12.007], [-4.132, 10.244, 12.218], [-2.089, 8.788, 12.252], [-1.945, 5.762, 12.338], [-6.114, 8.284, 12.44], [-7.615, 6.176, 13.98], [-1.877, 7.129, 14.197], [-1.492, 1.846, 14.371], [0.393, 5.151, 14.93], [-3.745, 3.977, 15.272], [-4.391, 8.188, 15.773], [-6.588, 5.311, 15.868], [-0.32, 1.892, 17.221], [-1.509, 4.735, 17.574], [-5.266, 8.159, 18.861], [-2.73, 3.129, 20.053], [-2.536, 6.897, 19.499], [-6.596, 5.256, 19.134], [0.983, 4.818, 19.596], [-5.075, 4.055, 23.309], [-5.089, 8.288, 22.195], [-0.927, 1.128, 23.346], [-1.068, 5.531, 23.478], [-6.83, 5.527, 27.393], [1.219, 4.065, 27.176], [-3.03, 2.642, 27.329], [-2.916, 7.136, 27.221]]}}], "notes_on_the_results": {"notes": ["in cell 1 the two interfaces together are rich in the semiconductor's anions, as the search could choose among a face's endings and add atoms; a real contact with fewer to draw on could have another barrier", "in its cell the two crystals have mixed, so the interface isn't abrupt: the barrier there is that of the mixed layer found, and not of the contact's own crystal and face, and the interface energy includes the heat of that reaction, as far as this thin cell and short search let it go", "the search could add or remove atoms at the chemical potentials given, as if from a reservoir, and the interface energy includes what that gained; had the two crystals been their only source, with pure elements left over or the alloy's proportions shifted, the same cells would give −1.54 J/m², or less if those elements reacted in turn"]}, "run_times": ["structure search with the learned potential PET-MAD, 2 runs (104 to 133 atoms): 326 to 627 s each on 16 vCPUs (AMD EPYC).", "r²SCAN relaxation in our DFT code (104 atoms): 98 s on 16 vCPUs (AMD EPYC).", "r²SCAN single point in our DFT code (104 atoms): 478 s on 16 vCPUs (Intel Xeon)."]}